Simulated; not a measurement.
{"formula": "TiPd4Al", "space_group": "C2/m", "property": "orbital make-up of the electronic states", "method": {"name": "r²SCAN, with Löwdin's projections of the states", "program": "our DFT code", "known_error": "In our tests on 61 crystals, our DFT code and VASP agreed within 0.05 eV on a centre and 1 point on a share nine times in ten, but another choice of orbitals often changes a share by 10 to 60% of itself, and typically moves a centre by 0.1 eV, or by 0.3 for an early metal's d and 0.7 for a metal's p."}, "notes": ["Our DFT code projects the states on free atoms' orbitals, made orthogonal by Löwdin's method, and our own script averages over energy, so counts and shares are approximate.", "A shell's centre is the mean energy of the middle 80% of its filled states, over all its element's atoms, and its marks are the means around their 10% and 90% points. Its count includes its share of the bonds, so a formally empty shell has one too.", "Energies are from the Fermi level, and states are counted down to −12 eV, or −17 for Ti 3d and Al 3p. A shell may have gaps between its marks, so its centre is a mean and needn't be a level. Weight in a distant band can pull a mark far out, and the centre too.", "Densities of states are of both spins, and are converged to about 5%, except beside narrow peaks and in dips. Those at the Fermi level are averaged over about 0.1 eV, so beside a steep edge they take in its tail.", "The rest of the states lies in shells that aren't named, such as most elements' outer s, or in no orbital, as between the atoms. Most metals' empty p shells aren't projected on, so their neighbours' counts and shares take in part of that weight."], "structure": {"cell": {"a": 9.831, "b": 3.066, "c": 6.216, "beta": 108.39}, "sites": [["Ti", "2a", 0, 0, 0], ["Pd", "4i", 0.3432, 0, 0.1766], ["Pd", "4i", 0.3512, 0, 0.6689], ["Al", "2c", 0, 0, 0.5]], "relaxed_in": "r²SCAN", "starting_structure": "a calculated one from the Alexandria database"}, "values": {"filled_shells": {"Ti 3d": {"electrons_per_atom": 2.7, "centre_eV": -2.68, "lower_mark_eV": -5.0, "upper_mark_eV": -0.3}, "Pd 4d": {"electrons_per_atom": 9.3, "centre_eV": -3.39, "lower_mark_eV": -5.1, "upper_mark_eV": -1.6}, "Al 3p": {"electrons_per_atom": 2.2, "centre_eV": -3.82, "lower_mark_eV": -6.4, "upper_mark_eV": -0.6}}, "states_at_the_fermi_level_per_eV_per_atom": 0.48, "mean_states_per_eV_per_atom_in_ranges_from_the_fermi_level": {"−1.5 to 0 eV": 0.56, "−0.3 to 0 eV": 0.45, "0 to 0.3 eV": 0.5, "0 to 1.5 eV": 0.71}, "shares_at_the_fermi_level_percent": {"Ti 3d": 37, "Pd 4d": 29, "Al 3p": 12, "the rest": 22}, "states_at_the_fermi_level_per_eV_per_atom_of_its_element": {"Ti 3d": 1.06, "Pd 4d": 0.21, "Al 3p": 0.35}}, "ground_state": {"method": "r²SCAN", "program": "our DFT code", "energy_above_hull_meV_per_atom": 47, "magnetic_order": "none"}, "notes_on_the_results": {"notes": ["Within 1.5 eV of the Fermi level the density of states, per eV and atom and averaged over about 0.1 eV, is highest (1.24) at the lower end of that range. Within 1.5 eV of the Fermi level it is lowest (0.44) at −0.20 eV."]}, "run_times": {"this_property": ["Our DFT code, r²SCAN single point with density of states (6 atoms, 864 k-points, 5,324-point k-mesh for the density of states): 52 s on 16 vCPUs (Intel Xeon)."]}}